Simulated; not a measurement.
{"formula": "NiRhPt2", "space_group": "P4/mmm", "property": "plasma frequency and Fermi velocity", "method": {"name": "r²SCAN", "program": "The DFT code and BoltzTraP2 26.3.1", "known_error": "In our tests on 28 metals, its plasma frequencies missed the measured ones by 13% in the median and were mostly too high, most of all in the magnets Fe and FeSn, at 1.7 and 2.6 times the measured."}, "notes": ["BoltzTraP2 interpolated the bands from 2119 irreducible k-points. The sums over the Fermi surface are at 300 K, without spin–orbit coupling. The plasma frequency is Drude's, unscreened. All electrons are taken to have one mean free path λ, which isn't calculated. Correlations that make electrons heavier are left out.", "These are the figures of the magnetic order that is given, and can change much with that order.", "The remaining notes are on the crystal's structure and ground state.", "r²SCAN can give a metal moments that are too large, or that the real one lacks, and can choose the wrong order."], "caution": "The crystal's structure or ground state is in some doubt; see the notes after the results.", "structure": {"cell": {"a": 3.817, "c": 3.812}, "sites": [["Ni", "1a", 0, 0, 0], ["Rh", "1c", 0.5, 0.5, 0], ["Pt", "2e", 0, 0.5, 0.5]], "relaxed_in": "r²SCAN", "starting_structure": "a calculated one from the Alexandria database"}, "values": {"plasma_frequency_eV": 6.73, "rms_fermi_velocity_1e5_m_per_s": 4.38, "resistivity_times_mean_free_path_1e-16_ohm_m2": 5.36, "lowest_plasma_frequency_eV": 6.58, "highest_plasma_frequency_eV": 6.81, "resistivity_times_mean_free_path_along_best_axis_1e-16_ohm_m2": 5.32, "resistivity_times_mean_free_path_along_worst_axis_1e-16_ohm_m2": 5.44, "spin_polarisation_of_current_percent": -1}, "ground_state": {"method": "r²SCAN", "program": "dft", "energy_above_hull_meV_per_atom": 29, "magnetic_order": "ferromagnetic"}, "notes_on_the_results": {"notes": ["The plasma frequency is 6.81 eV in the ab plane and 6.58 along c, with a root mean square of 6.73.", "The resistivity times λ is 5.32 × 10⁻¹⁶ Ω m² in the ab plane and 5.44 along c, with a harmonic mean of 5.36.", "The mean plasma frequency is 4.74 eV for the majority spin and 4.79 eV for the minority spin, which add in squares. In these sums the two spins have 0.39 and 0.87 states per eV and atom, with root-mean-square velocities of 5.52 and 3.75 × 10⁵ m/s. With one relaxation time, the current's spin polarisation is 1%, in favour of the minority spin.", "The remaining notes are on the crystal's structure and ground state.", "Another structure of this formula, one built by analogy with a form of CoNiPt₂, in space group P4/mmm too but with its atoms arranged differently, lies 10 meV per atom below the crystal."]}, "run_times": {"this_property": ["r²SCAN single point with band energies, 9 runs (4 atoms, 4,050 k-points, spin-polarised): from 10 s (bands at 707 k-points) to 25 s (bands at 320 k-points) on 16 vCPUs, summing to 2.6 min.", "BoltzTraP2, band interpolation and Boltzmann transport, 4 runs (4 atoms): from 39 s (16 bands, 135 irreducible k-points) to 2.0 min (18 bands, 2,119 irreducible k-points) on 4 vCPUs (AMD EPYC), summing to 4.6 min.", "Together these used 60 vCPU-minutes."]}}